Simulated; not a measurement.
{"formula": "Pd3Pt2Au", "space_group": "P4/mmm", "property": "magnetocrystalline anisotropy and orbital moments", "method": {"name": "r²SCAN with spin–orbit coupling, in the projected form, by second variation, summed by tetrahedra", "program": "dft", "known_error": "On 20 ferromagnetic metals in our tests, given their measured structures and orders, it had the measured easy direction for 16 and the anisotropy constant within a factor of two for 10, but another order can reverse its sign. r²SCAN has no unique form for spins that can tilt. On 60 random magnets with small cells, in the DFT code but with smearing, older PAW data and coarser k-meshes, the spin–orbit part in its multicollinear form, which we trust less, differed from the projected form's by a median of 21%, and had the other sign for 6. In the projected form, second variation came within 10% of self-consistent runs for 56 of the 58 of those that had both."}, "notes": ["With so heavy an element, second variation can be a third off a self-consistent result.", "The anisotropy is for 0 K, and includes the dipolar energy. We haven't tested the orbital moments against measurements.", "An element's sites are numbered as they come in the structure."], "caution": "The crystal's structure or ground state is in some doubt; see the notes after the results.", "structure": {"cell": {"a": 2.793, "c": 11.875}, "sites": [["Pd", "1a", 0, 0, 0], ["Pd", "2g", 0, 0, 0.3269], ["Pt", "2h", 0.5, 0.5, 0.1629], ["Au", "1d", 0.5, 0.5, 0.5]], "relaxed_in": "r²SCAN", "starting_structure": "a calculated one from the Alexandria database"}, "values": {"anisotropy_constant_MJ_per_m3": 0.96, "anisotropy_energy_meV_per_magnetic_atom": 0.11, "easy_axis": "c", "direction_is_clear_of_the_k_point_error": true, "spin_magnetisation_T": 0.17, "orbital_moments_μB": {"spins along c": {"Pd1": 0.002, "Pd2": 0.003, "Pt": 0.092, "Au": 0.006}, "spins along a": {"Pd1": -0.028, "Pd2": -0.006, "Pt": 0.138, "Au": 0.008}}}, "ground_state": {"method": "r²SCAN", "program": "dft", "energy_above_hull_meV_per_atom": 18, "magnetic_order": "ferromagnetic", "kind_of_order_is_decided_in_this_method": false}, "notes_on_the_results": {"notes": ["Spin–orbit coupling is added to the collinear state by second variation. In r²SCAN the spin moments within atomic spheres are Pd1 0.34, Pd2 0.19, Pt 0.33 μB. The magnetic atoms are taken to be those of Pd1, Pd2 and Pt.", "The easy axis is c. Spins at right angles to it, along a, cost 0.111 meV per magnetic atom more, so K = 0.96 MJ/m³, to within about 0.20 from the k-points and how they are summed.", "In meV per magnetic atom, the energy along a less that along c is made of +0.064 from spin–orbit coupling in second variation with smearing, +0.047 from removing the smearing and +0.000 from the dipolar fields between the atoms (without a sample's shape). Half the change in each element's spin–orbit energy is Pd +0.007, Pt −0.053, Au −0.029. That splits what two elements cause together equally between them, and would add up to the first part if second order were exact. Here the shares add up to −0.076, which is far from it, so they are at best a rough guide to which element causes the anisotropy.", "Orbital moments are means over a site's atoms, projected on orthogonalised (Löwdin) atomic orbitals, in second variation, and positive where parallel to the atom's spin.", "The anisotropy field 2|K|/M would be 14.4 T and the hardness 6.55, but no field, magnetic hardness or energy product is given as a value where μ₀M is under 0.2 T.", "The dipolar part is summed over the spin density of the run without spin–orbit coupling. It leaves out each atom's field on itself, taking an atom to be all the points that lie nearest to it.", "In its projected form, r²SCAN sees the spin density only along the direction that is being tested, so a tilt of the spins away from that direction has no exchange field.", "By the DFT code's own check, second variation's spin–orbit part may be off even in sign, through terms of higher order in the coupling or too coarse a k-mesh.", "The finest k-mesh has 10,800 points. The directions' energies are summed on it by tetrahedra, which have no smearing but converge more slowly with the k-mesh. The density, the spin and orbital moments and the elements' shares have a Gaussian smearing of 0.1 eV. The PAW data and the cutoff, of 627 eV, are the defaults of the DFT code.", "The remaining notes are on the crystal's structure and ground state.", "The magnetic order is undecided, since the lowest states are too close to rank with confidence. DFT often gives a metal weak moments that the real one lacks, so this one's may not be real.", "The moments vanish in a run with spin–orbit coupling, so the magnetic order that is given may exist only without it."]}, "run_times": {"this_property": ["r²SCAN single point (6 atoms, 400 k-points, spin-polarised): 15 s on 4 vCPUs (Intel Xeon).", "NumPy and SciPy, dipolar sum over the spin density: 2 s on 4 vCPUs (Intel Xeon).", "r²SCAN single point with force-theorem magnetic anisotropy, continued from the converged state, 2 runs (6 atoms, 400 k-points, spin-polarised): 1.7 min (3,200-point k-mesh for the non-self-consistent bands) and 3.8 min (10,800-point k-mesh for the non-self-consistent bands) on 4 vCPUs (Intel Xeon).", "Together these used 23 vCPU-minutes."]}}